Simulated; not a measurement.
{"formula": "RbKMnO4", "space_group": "Pnma", "property": "magnetic ordering temperature, exchange couplings and magnons", "method": {"name": "r²SCAN+U (U = 1.7 eV on Mn) fit to collinear orders' energies, with a classical Monte Carlo", "program": "The DFT code and UppASD 6.0.2", "known_error": "On oxides and fluorides with a U it was mostly too low, and came within a quarter of the measured ordering temperature for 7 of 9 in our first test but only 1 of 11 in a second, where it gave 0.1 to 2 times the measured one, and it was far too high for a ferromagnetic iodide."}, "notes": ["These values belong to the calculated collinear order, which may well not be the real one, and another order would have others.", "The couplings are from the energies of collinear orders, with the relaxed crystal held. 20 runs were made, in cells of up to 56 atoms. The k-meshes have 24 to 54 points.", "The Curie–Weiss temperature is much rougher than an ordering temperature, and can have the wrong sign where couplings compete.", "A coupling's neighbours are the number of such pairs that an atom of its first site has, on average.", "With the same couplings, quantum spins S would have mean-field and Curie–Weiss temperatures (S + 1)/S times as large as these classical ones.", "With a U the couplings and magnons may still be too strong. Classical spins order too low, which can hide that in the temperature.", "The remaining notes are on the crystal's structure and ground state.", "In our tests on oxides, the gap in r²SCAN with a U missed measured ones by 0.5 eV on average, and was about as often too wide as too narrow.", "r²SCAN+U can choose the wrong magnetic order, or give one to a crystal that really has none."], "caution": "The crystal's structure or ground state is in some doubt; see the notes after the results.", "structure": {"cell": {"a": 7.835, "b": 5.927, "c": 10.382}, "sites": [["Rb", "4c", 0.1585, 0.25, 0.0873], ["K", "4c", 0.4914, 0.25, 0.8033], ["Mn", "4c", 0.2254, 0.25, 0.4189], ["O", "4c", 0.0173, 0.25, 0.4212], ["O", "4c", 0.2968, 0.25, 0.5681], ["O", "8d", 0.2025, 0.5256, 0.844]], "relaxed_in": "r²SCAN+U (U = 1.7 eV on Mn)", "starting_structure": "a guess, made by putting other elements into another crystal's structure, and relaxing or resizing it with learned potentials"}, "values": {"curie_temperature_K": 3.3, "mean_field_temperature_K": 5.4, "curie_weiss_temperature_K": 5.4, "model_keeps_the_order": true, "magnon_bandwidth_meV": 7.6, "spin_wave_stiffness_meV_Å2": 6.0, "exchange_stiffness_pJ_per_m": 0.02, "mean_spins_with_what_they_induce_μB": {"Mn": 1.0}, "chief_couplings": [{"pair": "Mn–Mn", "distance_Å": 4.91, "neighbours": 2, "J_meV": 0.48}, {"pair": "Mn–Mn", "distance_Å": 5.26, "neighbours": 2, "J_meV": -0.01}, {"pair": "Mn–Mn", "distance_Å": 5.49, "neighbours": 2, "J_meV": 0.2}, {"pair": "Mn–Mn", "distance_Å": 5.93, "neighbours": 2, "J_meV": -0.26}, {"pair": "Mn–Mn", "distance_Å": 5.99, "neighbours": 4, "J_meV": 0.14}, {"pair": "Mn–Mn", "distance_Å": 7.83, "neighbours": 2, "J_meV": -0.01}, {"pair": "Mn–Mn", "distance_Å": 7.92, "neighbours": 2, "J_meV": -0.01}, {"pair": "Mn–Mn", "distance_Å": 7.92, "neighbours": 4, "J_meV": 0.01}]}, "ground_state": {"method": "r²SCAN+U", "program": "dft", "energy_above_hull_meV_per_atom": 0, "magnetic_order": "ferromagnetic", "kind_of_order_is_decided_in_this_method": false}, "notes_on_the_results": {"notes": ["They are fitted to E = −Σ J e·e over pairs of unit vectors, so a positive J favours parallel spins. There are 8 couplings, out to 7.9 Å, which take in those of longer bonds. The fit misses the energies by 0.01 meV per spin, where those energies span 1.9 meV per spin.", "All of one atom's couplings add up to: Mn +1.41 meV.", "In the model this order is stable against every small turn, so no spiral, canting or other order lies lower.", "The magnons are from linear spin-wave theory without anisotropy. Their stiffness is the geometric mean of three principal values that run from 0.77 to 18 meV Å².", "The remaining notes are on the crystal's structure and ground state.", "The magnetic order is undecided, since the lowest states are too close to rank with confidence.", "The gap depends on the order: in r²SCAN+U and on the same k-points, another state, with opposed spins and no net moment, has a gap that is 0.17 eV wider."]}, "run_times": {"this_property": ["r²SCAN+U single point, 20 runs (spin-polarised): from 14 s (56 atoms, 24 k-points) to 1.8 min (28 atoms, 54 k-points) on 16 vCPUs, summing to 13 min.", "UppASD, classical Heisenberg Monte Carlo temperature scan with the model's ground state and spin waves (4 spins and 40 couplings per cell, supercells of some thousands of spins): 19 s on 16 vCPUs (Intel Xeon).", "Together these used 3.6 vCPU-hours."]}}